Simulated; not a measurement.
{"layers_of": "I", "formula": "I", "series": "Only the coverage changes.", "face": "NiAl(110)", "about": "Part of a network of reactions for the thermal atomic layer deposition of NiAl on itself. The slab was cut from the crystal at rev-vdW-DF2's lattice (a = 2.881 Å), and is 6.2 Å thick, with its lowest 50% of atoms held and Al and Ni outermost. In rev-vdW-DF2 it had the lowest surface energy of 8 endings of 5 low-index faces that aren't polar, each in its smallest cell, at chemical potentials midway between those of the film's equilibria with its two neighbouring solids. In rev-vdW-DF2's tests of this slab with Cl, CO and an adatom, a finer k-mesh than the energies' moved an energy of adsorption by up to 0.02 eV (1.2%), a wider cell (where the site was the same) by 0.01 eV (1.1%), and more held layers by 0.04 eV (2.9%), where the percentages are of those energies' mean size.", "method": "Plane-wave PAW DFT in our DFT code. rev-vdW-DF2 made the structures and vibrations, from starts that learned potentials proposed, and r²SCAN+rVV10, optB88-vdW and RPBE are single points on those structures. optB88-vdW is close kin to rev-vdW-DF2, so their agreement shows little. RPBE has no dispersion, so it binds large fragments too weakly, to the slab and to each other. A star marks what is adsorbed. Energies are electronic, with no zero-point energy unless they say so. PET-MAD ran with D3 dispersion. The slab is Al32Ni32, with its lowest 32 atoms held, in a cell of 0.94 nm² by 22.5 Å, with a dipole correction. Its k-mesh is 2×2 shifted for structures and 3×3 for energies, which are extrapolated from a Gaussian smearing of 0.2 eV. Each energy had a search for lower electronic states. rev-vdW-DF2's also tested for a magnet, and the other methods have spin only where it found one. Each layer is the lowest that was found with every copy whole and touching the slab, and with no atom of the slab over about 1.8 Å from its site. It has to repeat with the cell, so an order that doesn't fit is missed. Copies may not come within bonding distance, of about 1.25 single bonds, except by metal, Si or B atoms, or as bare P. Nothing here tests a layer against breaking up, or against a compound of the film.", "known_errors": ["Against 9 binding energies of H, O and small molecules on Ru, Rh and Ir, derived from measurements, the mean absolute error was 0.33 eV (29% of the mean size) in rev-vdW-DF2, 0.49 (43%) in r²SCAN+rVV10, 0.33 (29%) in optB88-vdW and 0.29 (25%) in RPBE. In rev-vdW-DF2, all of them were too strong. RPBE's error is mostly that of NH₃ and two alkanes, which it binds too weakly or not at all. In rev-vdW-DF2, 7 differences between them of over 0.2 eV (0.61 on average) were 25% off, and 100% had the right sign. So rev-vdW-DF2 missed our pass mark (0.2 eV and 25%, with differences under 50% off and 85% right in sign). Trends between faces are barely tested. No measured case had a halogen, a precursor or a large ligand, or was on Mo or a compound.", "Against the 7 densest layers seen in vacuum on Ru and Rh, the mean absolute error was 0.10 of a layer (17% of the mean size) in rev-vdW-DF2, 0.14 (23%) in r²SCAN+rVV10, 0.10 (17%) in optB88-vdW and 0.08 (14%) in RPBE. Ours end where one more molecule binds by under 30 kT, partly at assumed temperatures, and Cl's and Br's were 56% and 31% too dense in rev-vdW-DF2, though slow sticking may limit the measured ones. Against 2 measured falls of binding with coverage on Ru, the mean absolute error was 0.18 eV (41% of the mean size) in rev-vdW-DF2, 0.15 (34%) in r²SCAN+rVV10, 0.18 (40%) in optB88-vdW and 0.07 (16%) in RPBE. So rev-vdW-DF2 met our pass mark (20% in the layers, and 0.2 eV and 50% in the falls). No measured case was of a large ligand, or on Mo or a compound.", "For 42 random fragments and faces, a search twice as long from another seed differed by 0.010 eV a copy on average over 216 counts (4% of their mean change with coverage), and 0.24 at worst, where no atom of the slab had moved by over 0.8 Å. Where one had, it was 0.037 eV a copy on average over 69 counts (11% of their mean change with coverage), and 0.23 at worst.", "In 54 random cases with no spin in the narrower cells, VASP's r²SCAN+rVV10 gave the changes in a copy's mean energy with coverage within 0.011 eV of this program's on average (2.4% of their mean size), and 0.05 eV at worst."], "search": "At each count the learned potential PET-MAD began 64 to 80 relaxations, of ordered and random arrangements and of changes to the lowest. Another learned potential also ranked the lowest, with short anneals. DFT relaxed up to 4 of each count, and a lower one may exist.", "reaction": "½ I2(g) → I*", "how_to_read": "A further copy's energy is the mean for those added since the row before. Structures have z from the clean slab's highest atom. Only the last listed copy vibrates, with everything else still, and it needn't be a typical one.", "clean_face_in_rev-vdW-DF2": {"sides_Å": [[9.98, 0.0], [-3.33, 9.41]], "repeats_of_its_smallest_cell": 8, "work_function_eV": 4.89, "highest_atoms_Å": "Al 5.82 4.70 -2.10; Al 0.83 4.70 -2.10; Al 4.16 2.35 -2.10; Al 7.48 0.00 -2.10; Al 9.15 2.35 -2.10; Al 2.49 0.00 -2.10; Al 2.49 7.06 -2.10; Al 7.48 7.06 -2.10; Ni 4.99 7.06 -2.13; Ni 0.00 7.06 -2.13; Ni 3.33 4.70 -2.13; Ni 6.65 2.35 -2.13; Ni 8.32 4.70 -2.13; Ni 1.66 2.35 -2.13; Ni 4.99 0.00 -2.13; Ni 9.98 0.00 -2.13; Al 4.16 5.88 0.00; Al -0.83 5.88 0.00; Al 2.49 3.53 0.00; Al 5.82 1.18 0.00; Al 7.48 3.53 0.00; Al 0.83 1.18 0.00; Al 0.83 8.23 0.00; Al 5.82 8.23 0.00; Ni 6.65 5.88 -0.18; Ni 1.66 5.88 -0.18; Ni 4.99 3.53 -0.18; Ni 8.32 1.18 -0.18; Ni 0.00 3.53 -0.18; Ni 3.33 1.18 -0.18; Ni 3.33 8.23 -0.18; Ni -1.66 8.23 -0.18"}, "layers": [{"copies": 1, "per_nm²": 1.1, "each_further_copy_eV": {"rev-vdW-DF2": -1.62, "r²SCAN+rVV10": -1.85, "optB88-vdW": -1.58, "RPBE": -1.14, "range": "0.71 eV, 46% of their mean size (0.27 eV without RPBE)", "signs": "agree"}, "in_rev-vdW-DF2": {"copies_by_their_bonds": {"I to 2 Al and 2 Ni": 1}, "bonds_to_the_slab_Å": {"I–Al": "3.00 to 3.02", "I–Ni": "2.68"}, "mean_bader_charge_e": -0.39, "work_function_eV": 4.69, "largest_move_of_a_slab_atom_Å": 0.09, "the_last_copy's_wavenumbers_cm-1": "21 57 103", "structure_Å": "I 2.49 0.01 2.10"}}, {"copies": 2, "per_nm²": 2.1, "each_further_copy_eV": {"rev-vdW-DF2": -1.66, "r²SCAN+rVV10": -1.89, "optB88-vdW": -1.62, "RPBE": -1.16, "range": "0.73 eV, 46% of their mean size (0.27 eV without RPBE)", "signs": "agree"}, "mean_of_all_copies_eV": {"rev-vdW-DF2": -1.64, "r²SCAN+rVV10": -1.87, "optB88-vdW": -1.6, "RPBE": -1.15}, "in_rev-vdW-DF2": {"copies_by_their_bonds": {"I to 2 Al and 2 Ni": 2}, "bonds_to_the_slab_Å": {"I–Al": "2.94 to 3.10", "I–Ni": "2.68 to 2.69"}, "to_the_nearest_other_copy_Å": "4.79", "mean_bader_charge_e": -0.4, "work_function_eV": 4.53, "largest_move_of_a_slab_atom_Å": 0.1, "the_last_copy's_wavenumbers_cm-1": "21 57 102", "structure_Å": "I 5.92 4.64 2.10; I 0.73 4.77 2.10"}}, {"copies": 3, "per_nm²": 3.2, "each_further_copy_eV": {"rev-vdW-DF2": -1.65, "r²SCAN+rVV10": -1.89, "optB88-vdW": -1.62, "RPBE": -1.15, "range": "0.74 eV, 47% of their mean size (0.27 eV without RPBE)", "signs": "agree"}, "mean_of_all_copies_eV": {"rev-vdW-DF2": -1.64, "r²SCAN+rVV10": -1.88, "optB88-vdW": -1.61, "RPBE": -1.15}, "in_rev-vdW-DF2": {"copies_by_their_bonds": {"I to 2 Al and 2 Ni": 3}, "bonds_to_the_slab_Å": {"I–Al": "2.90 to 3.17", "I–Ni": "2.67 to 2.69"}, "to_the_nearest_other_copy_Å": "4.71", "mean_bader_charge_e": -0.4, "work_function_eV": 4.39, "largest_move_of_a_slab_atom_Å": 0.11, "the_last_copy's_wavenumbers_cm-1": "27 56 102", "structure_Å": "I 4.04 2.43 2.12; I -2.60 7.14 2.12; I -0.67 2.24 2.11"}}, {"copies": 4, "per_nm²": 4.3, "each_further_copy_eV": {"rev-vdW-DF2": -1.69, "r²SCAN+rVV10": -1.92, "optB88-vdW": -1.66, "RPBE": -1.16, "range": "0.76 eV, 47% of their mean size (0.26 eV without RPBE)", "signs": "agree"}, "mean_of_all_copies_eV": {"rev-vdW-DF2": -1.66, "r²SCAN+rVV10": -1.89, "optB88-vdW": -1.62, "RPBE": -1.15}, "in_rev-vdW-DF2": {"copies_by_their_bonds": {"I to 2 Al and 2 Ni": 4}, "bonds_to_the_slab_Å": {"I–Al": "2.88 to 3.21", "I–Ni": "2.68 to 2.69"}, "to_the_nearest_other_copy_Å": "4.59 to 4.61", "mean_bader_charge_e": -0.4, "work_function_eV": 4.27, "largest_move_of_a_slab_atom_Å": 0.11, "the_last_copy's_wavenumbers_cm-1": "29 57 103", "structure_Å": "I 1.02 4.57 2.12; I 2.29 0.14 2.12; I 7.69 -0.14 2.12; I 5.64 4.84 2.12"}}, {"copies": 5, "per_nm²": 5.3, "each_further_copy_eV": {"rev-vdW-DF2": -1.21, "r²SCAN+rVV10": -1.33, "optB88-vdW": -1.22, "RPBE": -0.53, "range": "0.80 eV, 75% of their mean size (0.12 eV without RPBE)", "signs": "agree"}, "mean_of_all_copies_eV": {"rev-vdW-DF2": -1.57, "r²SCAN+rVV10": -1.78, "optB88-vdW": -1.54, "RPBE": -1.03}, "in_rev-vdW-DF2": {"copies_by_their_bonds": {"I to 1 Al and 1 Ni": 2, "I to 1 Al and 2 Ni": 2, "I to 2 Al and 2 Ni": 1}, "bonds_to_the_slab_Å": {"I–Al": "2.73 to 3.20", "I–Ni": "2.63 to 2.73"}, "to_the_nearest_other_copy_Å": "3.86 to 3.99", "mean_bader_charge_e": -0.44, "work_function_eV": 4.45, "largest_move_of_a_slab_atom_Å": 0.15, "the_last_copy_is_bonded": "I to 2 Al and 2 Ni", "the_last_copy's_wavenumbers_cm-1": "43 69 108", "structure_Å": "I 0.74 5.93 2.32; I 7.05 7.39 2.11; I 3.70 2.65 2.11; I 2.97 9.08 2.32; I 9.38 2.19 2.05"}}, {"copies": 6, "per_nm²": 6.4, "each_further_copy_eV": {"rev-vdW-DF2": -1.39, "r²SCAN+rVV10": -1.54, "optB88-vdW": -1.4, "RPBE": -0.7, "range": "0.84 eV, 67% of their mean size (0.15 eV without RPBE)", "signs": "agree"}, "mean_of_all_copies_eV": {"rev-vdW-DF2": -1.54, "r²SCAN+rVV10": -1.74, "optB88-vdW": -1.52, "RPBE": -0.97}, "in_rev-vdW-DF2": {"copies_by_their_bonds": {"I to 2 Al and 2 Ni": 2, "I to 2 Al and 1 Ni": 2, "I to 1 Al and 1 Ni": 2}, "bonds_to_the_slab_Å": {"I–Al": "2.75 to 3.26", "I–Ni": "2.63 to 2.70"}, "to_the_nearest_other_copy_Å": "3.85 to 3.89", "mean_bader_charge_e": -0.45, "work_function_eV": 4.54, "largest_move_of_a_slab_atom_Å": 0.13, "the_last_copy_is_bonded": "I to 1 Al and 1 Ni", "the_last_copy's_wavenumbers_cm-1": "60 66 107", "structure_Å": "I -2.18 6.84 2.07; I 4.45 9.20 2.02; I 0.47 2.60 2.31; I 2.69 5.74 2.31; I 6.05 3.39 2.29; I 3.81 0.22 2.29"}}, {"copies": 7, "per_nm²": 7.5, "each_further_copy_eV": {"rev-vdW-DF2": -0.26, "r²SCAN+rVV10": -0.28, "optB88-vdW": -0.25, "RPBE": 0.44, "range": "0.72 eV, 234% of their mean size (0.03 eV without RPBE)", "signs": "differ, but only by RPBE's"}, "mean_of_all_copies_eV": {"rev-vdW-DF2": -1.35, "r²SCAN+rVV10": -1.53, "optB88-vdW": -1.34, "RPBE": -0.77}, "in_rev-vdW-DF2": {"copies_by_their_bonds": {"I to 2 Al and 1 Ni": 4, "I to 2 Al and 2 Ni": 2, "I to 1 Al": 1}, "bonds_to_the_slab_Å": {"I–Al": "2.69 to 3.06", "I–Ni": "2.61 to 2.68"}, "to_the_nearest_other_copy_Å": "3.53 to 3.70", "mean_bader_charge_e": -0.46, "work_function_eV": 4.77, "largest_move_of_a_slab_atom_Å": 0.37, "the_last_copy_is_bonded": "I to 2 Al and 2 Ni", "the_last_copy's_wavenumbers_cm-1": "65 85 117", "structure_Å": "I 5.83 1.17 3.11; I -1.01 9.45 2.01; I 4.49 7.82 2.18; I 1.02 6.37 2.29; I 7.28 5.36 2.29; I 3.82 3.92 2.18; I 9.35 2.30 2.01"}}, {"copies": 8, "per_nm²": 8.5, "each_further_copy_eV": {"rev-vdW-DF2": -0.52, "r²SCAN+rVV10": -0.49, "optB88-vdW": -0.58, "RPBE": 0.14, "range": "0.72 eV, 166% of their mean size (0.09 eV without RPBE)", "signs": "differ, but only by RPBE's"}, "mean_of_all_copies_eV": {"rev-vdW-DF2": -1.25, "r²SCAN+rVV10": -1.4, "optB88-vdW": -1.24, "RPBE": -0.66}, "in_rev-vdW-DF2": {"copies_by_their_bonds": {"I to 1 Al": 4, "I to 2 Al and 2 Ni": 4}, "bonds_to_the_slab_Å": {"I–Al": "2.70 to 2.93", "I–Ni": "2.60"}, "to_the_nearest_other_copy_Å": "3.67", "mean_bader_charge_e": -0.45, "work_function_eV": 5.38, "largest_move_of_a_slab_atom_Å": 0.28, "the_last_copy_is_bonded": "I to 1 Al", "the_last_copy's_wavenumbers_cm-1": "70 76 95", "structure_Å": "I 0.80 1.20 2.98; I 7.45 3.55 2.98; I 0.80 8.26 2.98; I 0.76 4.75 1.90; I 7.42 0.05 1.91; I 7.42 7.10 1.91; I 4.09 2.40 1.90; I 4.12 5.91 2.98"}}], "denser_layers": "With 9 copies DFT's relaxations left no such layer: two copies came within bonding distance (2 starts). So the last row is where the search ended, and a real layer may saturate before or after it.", "whether_the_methods_agree_on_further_copies": {"margin_eV": 0.05, "on_each_member's_sign": {"agree": 6, "disagree": 2}, "on_each_pair's_order": {"agree": 22, "disagree": 0, "too_close_to_tell": 6}}, "run_times": ["a search for a fragment's layers with the learned potential PET-MAD (74 atoms): 964 s on 16 vCPUs (AMD EPYC).", "anneals by molecular dynamics, and relaxations with a learned potential, and not DFT, 9 runs (65 to 73 atoms): 34 to 77 s each on one shared H100.", "relaxations with a learned potential, and not DFT, 9 runs (65 to 73 atoms): 1 to 2 s each on one shared H100.", "rev-vdW-DF2 relaxation of a slab in our DFT code, 32 runs (64 to 73 atoms): 23 to 163 s each on 16 vCPUs (AMD EPYC).", "rev-vdW-DF2 single point on a slab in our DFT code, with a search for lower electronic states, 10 runs (64 to 72 atoms): 11 to 305 s each on 16 vCPUs (AMD EPYC).", "r²SCAN+rVV10 single point on a slab in our DFT code, with a search for lower electronic states, 9 runs (64 to 72 atoms): 71 to 149 s each on 16 vCPUs (AMD EPYC).", "optB88-vdW single point on a slab in our DFT code, with a search for lower electronic states, 9 runs (64 to 72 atoms): 18 to 49 s each on 16 vCPUs (AMD EPYC, Intel Xeon).", "RPBE single point on a slab in our DFT code, with a search for lower electronic states, 9 runs (64 to 72 atoms): 17 to 45 s each on 16 vCPUs (AMD EPYC).", "rev-vdW-DF2 force constants of an adsorbate by finite differences in our DFT code, 8 runs (65 to 72 atoms): 69 to 96 s each on 16 vCPUs (AMD EPYC)."]}